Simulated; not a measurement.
{"series": "Responses to fields and strains: Hf0.5Zr0.5O2 with 4 X on cation sites, in a cell of 32 formula units, as a (001) film at 0% strain", "what_changes": "the element X", "about": "These values are gathered from the members' own records, and the series may have further members that aren't given here. A pair of members is compared in the methods that have both. The methods disagree on it if two put it in opposite orders, each by more than any stated margin, and it's otherwise too close to tell if one is within that margin. Signs are counted likewise. A percentage is null where the mean size is within the margin. Agreement between methods doesn't show that they're right.", "quantities": [{"quantity": "the polar phase's static permittivity normal to the film", "methods_and_checks": ["DFT, for one domain at 0 K, from structures that the learned potential PET-MAD proposed. Each functional has its own relaxations. Against measurements, the static permittivity of stress-free cells in r²SCAN+rVV10 had errors of −31 to +145% (8 values) in HfO2 and its alloys and −11 to +27% (6 values) in ZrO2 and its alloys."], "members": [{"member": "Ce", "r²SCAN+rVV10": 27.7, "r²SCAN": 28.5, "PBEsol": 28.9, "LDA": 27.5}, {"member": "Ti", "r²SCAN+rVV10": 30.4, "r²SCAN": 32.3, "PBEsol": 30.9, "LDA": 26.9}], "agreement": {"margin": 0.3, "all methods": {"on_each_member's_sign": {"agree": 2, "disagree": 0}, "on_each_pair's_order": {"agree": 0, "disagree": 1}}, "r²SCAN against r²SCAN+rVV10": {"on_each_member's_sign": {"agree": 2, "disagree": 0}, "on_each_pair's_order": {"agree": 1, "disagree": 0}, "mean_difference": 1.35, "mean_absolute_difference_as_percent_of_the_mean_size": 4.6, "mean_absolute_difference_in_changes_between_members_as_percent_of_their_mean_size": 40.7}, "PBEsol against r²SCAN+rVV10": {"on_each_member's_sign": {"agree": 2, "disagree": 0}, "on_each_pair's_order": {"agree": 1, "disagree": 0}, "mean_difference": 0.85, "mean_absolute_difference_as_percent_of_the_mean_size": 2.9, "mean_absolute_difference_in_changes_between_members_as_percent_of_their_mean_size": 25.9}, "LDA against r²SCAN+rVV10": {"on_each_member's_sign": {"agree": 2, "disagree": 0}, "on_each_pair's_order": {"agree": 0, "disagree": 1}, "mean_difference": -1.85, "mean_absolute_difference_as_percent_of_the_mean_size": 6.4, "mean_absolute_difference_in_changes_between_members_as_percent_of_their_mean_size": 122.2}}}, {"quantity": "the polar phase's e33, in C/m²", "methods_and_checks": ["DFT, for one domain at 0 K, from structures that the learned potential PET-MAD proposed. Each functional has its own relaxations. Signs are for an axis along the polarisation, as counted from the fluorite structure. This quantity wasn't checked against measurements in HfO2 or ZrO2."], "members": [{"member": "Ce", "r²SCAN+rVV10": -1.64, "r²SCAN": -1.45, "PBEsol": -1.51, "LDA": -1.68}, {"member": "Ti", "r²SCAN+rVV10": -2.24, "r²SCAN": -2.18, "PBEsol": -2.07, "LDA": -1.88}], "agreement": {"margin": 0.015, "all methods": {"on_each_member's_sign": {"agree": 2, "disagree": 0}, "on_each_pair's_order": {"agree": 1, "disagree": 0}}, "r²SCAN against r²SCAN+rVV10": {"on_each_member's_sign": {"agree": 2, "disagree": 0}, "on_each_pair's_order": {"agree": 1, "disagree": 0}, "mean_difference": 0.125, "mean_absolute_difference_as_percent_of_the_mean_size": 6.4, "mean_absolute_difference_in_changes_between_members_as_percent_of_their_mean_size": 21.7}, "PBEsol against r²SCAN+rVV10": {"on_each_member's_sign": {"agree": 2, "disagree": 0}, "on_each_pair's_order": {"agree": 1, "disagree": 0}, "mean_difference": 0.15, "mean_absolute_difference_as_percent_of_the_mean_size": 7.7, "mean_absolute_difference_in_changes_between_members_as_percent_of_their_mean_size": 6.7}, "LDA against r²SCAN+rVV10": {"on_each_member's_sign": {"agree": 2, "disagree": 0}, "on_each_pair's_order": {"agree": 1, "disagree": 0}, "mean_difference": 0.16, "mean_absolute_difference_as_percent_of_the_mean_size": 10.3, "mean_absolute_difference_in_changes_between_members_as_percent_of_their_mean_size": 66.7}}}, {"quantity": "the polar phase's d33 with its plane clamped, in pm/V", "methods_and_checks": ["DFT, for one domain at 0 K, from structures that the learned potential PET-MAD proposed. Each functional has its own relaxations. Signs are for an axis along the polarisation, as counted from the fluorite structure. This quantity wasn't checked against measurements in HfO2 or ZrO2."], "members": [{"member": "Ce", "r²SCAN+rVV10": -4.39, "r²SCAN": -3.85, "PBEsol": -4.15, "LDA": -4.43}, {"member": "Ti", "r²SCAN+rVV10": -6.26, "r²SCAN": -6.02, "PBEsol": -6.03, "LDA": -5.03}], "agreement": {"margin": 0.05, "all methods": {"on_each_member's_sign": {"agree": 2, "disagree": 0}, "on_each_pair's_order": {"agree": 1, "disagree": 0}}, "r²SCAN against r²SCAN+rVV10": {"on_each_member's_sign": {"agree": 2, "disagree": 0}, "on_each_pair's_order": {"agree": 1, "disagree": 0}, "mean_difference": 0.39, "mean_absolute_difference_as_percent_of_the_mean_size": 7.3, "mean_absolute_difference_in_changes_between_members_as_percent_of_their_mean_size": 16.0}, "PBEsol against r²SCAN+rVV10": {"on_each_member's_sign": {"agree": 2, "disagree": 0}, "on_each_pair's_order": {"agree": 1, "disagree": 0}, "mean_difference": 0.235, "mean_absolute_difference_as_percent_of_the_mean_size": 4.4, "mean_absolute_difference_in_changes_between_members_as_percent_of_their_mean_size": 0.5}, "LDA against r²SCAN+rVV10": {"on_each_member's_sign": {"agree": 2, "disagree": 0}, "on_each_pair's_order": {"agree": 1, "disagree": 0}, "mean_difference": 0.595, "mean_absolute_difference_as_percent_of_the_mean_size": 11.9, "mean_absolute_difference_in_changes_between_members_as_percent_of_their_mean_size": 67.9}}}, {"quantity": "the tetragonal phase's static permittivity normal to the film, with its fourfold axis in the film's plane", "methods_and_checks": ["DFT, for one domain at 0 K, from structures that the learned potential PET-MAD proposed. Each functional has its own relaxations. Against measurements, the static permittivity of stress-free cells in r²SCAN+rVV10 had errors of −31 to +145% (8 values) in HfO2 and its alloys and −11 to +27% (6 values) in ZrO2 and its alloys."], "members": [{"member": "Ce", "r²SCAN+rVV10": 97.1, "PBEsol": 97.7, "LDA": 63.2}, {"member": "Ti", "note": "In every method the tetragonal cell has distorted with the cell's own period, and only 46 to 54% of the Hf and Zr that could have eight bonds keep them. That can halve its permittivity.", "r²SCAN+rVV10": 51.1, "r²SCAN": 50.9, "PBEsol": 50.5, "LDA": 52.9}], "agreement": {"margin": 0.6, "all methods": {"on_each_member's_sign": {"agree": 2, "disagree": 0}, "on_each_pair's_order": {"agree": 1, "disagree": 0}}, "PBEsol against r²SCAN+rVV10": {"on_each_member's_sign": {"agree": 2, "disagree": 0}, "on_each_pair's_order": {"agree": 1, "disagree": 0}, "mean_difference": 0.0, "mean_absolute_difference_as_percent_of_the_mean_size": 0.8, "mean_absolute_difference_in_changes_between_members_as_percent_of_their_mean_size": 2.6}, "LDA against r²SCAN+rVV10": {"on_each_member's_sign": {"agree": 2, "disagree": 0}, "on_each_pair's_order": {"agree": 1, "disagree": 0}, "mean_difference": -16.0, "mean_absolute_difference_as_percent_of_the_mean_size": 24.1, "mean_absolute_difference_in_changes_between_members_as_percent_of_their_mean_size": 77.6}}}, {"quantity": "the monoclinic phase's static permittivity normal to the film, with its long axis (when stress-free) along the film's normal and its twofold axis in the film's plane", "methods_and_checks": ["DFT, for one domain at 0 K, from structures that the learned potential PET-MAD proposed. Each functional has its own relaxations. Against measurements, the static permittivity of stress-free cells in r²SCAN+rVV10 had errors of −31 to +145% (8 values) in HfO2 and its alloys and −11 to +27% (6 values) in ZrO2 and its alloys."], "members": [{"member": "Ce", "r²SCAN+rVV10": 17.4, "r²SCAN": 17.8, "PBEsol": 18.1, "LDA": 17.1}, {"member": "Ti", "r²SCAN+rVV10": 16.9, "r²SCAN": 17.3, "PBEsol": 17.4, "LDA": 16.4}], "agreement": {"margin": 0.2, "all methods": {"on_each_member's_sign": {"agree": 2, "disagree": 0}, "on_each_pair's_order": {"agree": 1, "disagree": 0}}, "r²SCAN against r²SCAN+rVV10": {"on_each_member's_sign": {"agree": 2, "disagree": 0}, "on_each_pair's_order": {"agree": 1, "disagree": 0}, "mean_difference": 0.4, "mean_absolute_difference_as_percent_of_the_mean_size": 2.3, "mean_absolute_difference_in_changes_between_members_as_percent_of_their_mean_size": 0.0}, "PBEsol against r²SCAN+rVV10": {"on_each_member's_sign": {"agree": 2, "disagree": 0}, "on_each_pair's_order": {"agree": 1, "disagree": 0}, "mean_difference": 0.6, "mean_absolute_difference_as_percent_of_the_mean_size": 3.5, "mean_absolute_difference_in_changes_between_members_as_percent_of_their_mean_size": 40.0}, "LDA against r²SCAN+rVV10": {"on_each_member's_sign": {"agree": 2, "disagree": 0}, "on_each_pair's_order": {"agree": 1, "disagree": 0}, "mean_difference": -0.4, "mean_absolute_difference_as_percent_of_the_mean_size": 2.3, "mean_absolute_difference_in_changes_between_members_as_percent_of_their_mean_size": 40.0}}}]}